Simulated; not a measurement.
{"material": "Sn(100) on Sr-ended SrMoO₃(001) (cubic perovskite structure)", "family": "metal films on metallic oxides", "design": {"metal": "Sn(100)", "substrate": "SrMoO3(001):Sr"}, "interface": "Sn(100) on Sr-ended SrMoO₃(001) (cubic perovskite structure)", "metal_structure": "β-tin", "model": "A clean film on a clean face, at 0 K. It is strained to a common cell with at least six of its atoms to a layer, and never to a smaller one or a multiple of that, even where the two lattices match, so it usually meets the face at many different sites. The work of adhesion is the work to part them, or twice the metal's surface energy if that is less. The contact angle follows from it by the Young–Dupré equation.", "method": "r²SCAN+rVV10 with PAW, in the DFT code. The learned potential PET-MAD searched for the face's reconstruction and the film's placing, and DFT relaxed the lowest that it found, with the ceramic's lower half held and the film's outer layers rigid. There is no dipole correction. Each material's crystal, the ceramic's surface energy and the metal's were calculated once beforehand, and aren't among this design's timed runs. The crystals are from the DFT code, and a surface energy whose method isn't given above is from the DFT code.", "check_against_measurements": {"summary": "No measurement of wetting was found for these crystals, so the values are unchecked. On insulating oxides and halides, the same method's changes were 0.73 J/m² off, against 0.84 for predicting none.", "properties": {}}, "known_limit": "There is no Hubbard U, and no spin unless the metal is a magnet, so the oxide's metal ions at the cut face may be poorly described.", "warnings": ["This face's ending names its highest atoms, or an ionic crystal's highest cation, which needn't make up its whole outer plane."], "work_of_adhesion_J_per_m2": 0.97, "work_to_part_J_per_m2": 0.97, "work_to_part_before_sides_relax_J_per_m2": 1.22, "work_to_part_by_PET_MAD_J_per_m2": 0.69, "given_back_as_sides_relax_J_per_m2": {"film": 0.01, "ceramic": 0.24}, "contact_angle_degrees": 51, "metal_surface_energy_J_per_m2": 0.59, "ceramic_surface_energy_mean_of_both_faces_J_per_m2": 1.56, "first_layer_above_highest_ceramic_atom_angstrom": 3.09, "first_layer_to_nearest_ceramic_atom": {"Sn–Sr": {"least_angstrom": 3.46, "mean_angstrom": 3.54, "film_atoms": 10, "film_atoms_near_the_least": 10, "near_means_within_angstrom": 0.35}, "Sn–O": {"least_angstrom": 3.41, "mean_angstrom": 3.55, "film_atoms": 10, "film_atoms_near_the_least": 10, "near_means_within_angstrom": 0.35}, "Sn–Mo": {"least_angstrom": 5.21, "mean_angstrom": 5.32, "film_atoms": 10, "film_atoms_near_the_least": 10, "near_means_within_angstrom": 0.35}}, "in_the_top_angstrom_of_a_cell_of_the_bare_face": "1 O and 1 Sr", "area_angstrom2": 94.1, "film_principal_strains": [0.0401, -0.0221], "angle_as_laid_between_film_shortest_in_plane_bond_and_face_shortest_repeat_degrees": 0.0, "k_mesh": [3, 3, 1], "crystals": ["SrMoO₃ is indexed in Pm-3m, with a = 3.961 Å, as DFT relaxed it. It started from the Materials Project's entry mp-18747, which PET-MAD relaxed first."], "structure_relaxed_by_PET_MAD": {"cell_angstrom": [[3.961, 7.922, 0.0], [-7.922, 7.922, 0.0], [0.0, 0.0, 32.874]], "elements": ["Sr", "Sr", "Sr", "Sr", "Sr", "Sr", "O", "O", "O", "O", "O", "O", "Mo", "Mo", "Mo", "Mo", "Mo", "Mo", "O", "O", "O", "O", "O", "O", "O", "O", "O", "O", "O", "O", "Sr", "Sr", "Sr", "Sr", "Sr", "Sr", "O", "O", "O", "O", "O", "O", "Mo", "Mo", "Mo", "Mo", "Mo", "Mo", "O", "O", "O", "O", "O", "O", "O", "O", "O", "O", "O", "O", "Sr", "Sr", "Sr", "Sr", "Sr", "Sr", "O", "O", "O", "O", "O", "O", "Mo", "Mo", "Mo", "Mo", "Mo", "Mo", "O", "O", "O", "O", "O", "O", "O", "O", "O", "O", "O", "O", "Sn", "Sn", "Sn", "Sn", "Sn", "Sn", "Sn", "Sn", "Sn", "Sn", "Sn", "Sn", "Sn", "Sn", "Sn", "Sn", "Sn", "Sn", "Sn", "Sn", "Sn", "Sn", "Sn", "Sn", "Sn", "Sn", "Sn", "Sn", "Sn", "Sn", "Sn", "Sn", "Sn", "Sn", "Sn", "Sn", "Sn", "Sn", "Sn", "Sn"], "positions_angstrom": [[-2.035, 1.988, 15.401], [-1.985, 5.943, 15.396], [-1.93, 9.832, 15.365], [-5.973, 5.983, 15.39], [-5.949, 9.95, 15.417], [2.04, 5.91, 15.386], [0.044, 11.824, 15.314], [-3.94, 7.906, 15.316], [-4.046, 11.937, 15.306], [3.996, 7.869, 15.315], [0.042, 3.951, 15.313], [-0.038, 7.989, 15.31], [0.001, 11.884, 13.415], [-3.96, 7.923, 13.417], [-3.957, 11.882, 13.408], [3.964, 7.928, 13.412], [0.002, 3.962, 13.412], [0.007, 7.918, 13.404], [-1.975, 3.968, 13.383], [-1.977, 7.919, 13.367], [-1.979, 11.886, 13.422], [-5.936, 7.929, 13.38], [1.983, 3.961, 13.338], [1.986, 7.925, 13.406], [0.005, 9.901, 13.34], [-3.96, 5.939, 13.399], [-3.95, 9.903, 13.403], [-3.954, 13.865, 13.349], [0.003, 1.98, 13.394], [0.008, 5.942, 13.405], [-1.984, 1.98, 11.387], [-1.986, 5.938, 11.386], [-1.981, 9.897, 11.385], [-5.945, 5.941, 11.385], [-5.944, 9.9, 11.39], [1.981, 5.936, 11.387], [-3.969, 3.978, 11.413], [-3.962, 7.925, 11.414], [-3.939, 11.872, 11.41], [-0.004, 0.014, 11.412], [-0.009, 3.966, 11.411], [0.012, 7.907, 11.409], [-3.961, 3.961, 9.437], [-3.961, 7.922, 9.437], [-3.961, 11.883, 9.437], [0.0, 0.0, 9.437], [-0.0, 3.961, 9.437], [-0.0, 7.922, 9.437], [-1.98, 3.961, 9.437], [-1.98, 7.922, 9.437], [-1.98, 11.883, 9.437], [-5.941, 7.922, 9.437], [1.98, 3.961, 9.437], [1.98, 7.922, 9.437], [-0.0, 9.902, 9.437], [-3.961, 5.941, 9.437], [-3.961, 9.902, 9.437], [-3.961, 13.863, 9.437], [-0.0, 1.98, 9.437], [-0.0, 5.941, 9.437], [-1.98, 1.98, 7.331], [-1.98, 5.941, 7.331], [-1.98, 9.902, 7.331], [-5.941, 5.941, 7.331], [-5.941, 9.902, 7.331], [1.981, 5.941, 7.331], [-3.96, 3.96, 7.475], [-3.96, 7.921, 7.475], [-3.96, 11.882, 7.475], [-7.921, 7.921, 7.475], [0.001, 3.96, 7.475], [0.001, 7.921, 7.475], [-3.96, 3.961, 5.55], [-3.96, 7.922, 5.55], [-3.96, 11.883, 5.55], [-7.921, 7.922, 5.55], [0.0, 3.961, 5.55], [0.0, 7.922, 5.55], [-1.98, 3.96, 5.5], [-1.98, 7.921, 5.5], [-1.98, 11.882, 5.5], [-5.941, 7.921, 5.5], [-5.941, 11.882, 5.5], [1.981, 7.921, 5.5], [0.0, 9.902, 5.501], [-3.961, 5.941, 5.501], [-3.961, 9.902, 5.501], [-3.961, 13.863, 5.501], [0.0, 1.98, 5.501], [0.0, 5.941, 5.501], [-2.293, 19.755, 18.588], [-7.03, 15.018, 18.579], [-7.851, 18.175, 18.59], [-8.523, 21.315, 18.603], [-1.467, 16.479, 18.61], [-3.79, 13.776, 18.589], [-4.539, 16.95, 18.573], [-5.378, 20.099, 18.593], [-6.15, 23.359, 18.587], [-7.05, 26.504, 18.568], [-3.09, 11.099, 21.485], [-3.873, 14.287, 21.491], [-4.676, 17.463, 21.488], [-5.486, 20.644, 21.497], [-6.249, 23.79, 21.494], [-2.174, 19.216, 21.49], [-2.959, 22.376, 21.486], [-7.723, 17.636, 21.49], [-8.535, 20.807, 21.5], [-1.379, 16.047, 21.51], [-2.335, 19.921, 24.44], [-7.089, 15.168, 24.44], [-7.881, 18.337, 24.44], [-8.673, 21.506, 24.44], [-1.543, 16.753, 24.44], [-3.722, 13.584, 24.44], [-4.514, 16.753, 24.44], [-5.306, 19.921, 24.44], [-6.098, 23.09, 24.44], [-6.89, 26.259, 24.44], [-3.128, 11.207, 27.374], [-3.92, 14.376, 27.374], [-4.712, 17.545, 27.374], [-5.504, 20.714, 27.374], [-6.296, 23.882, 27.374], [-2.137, 19.129, 27.374], [-2.93, 22.298, 27.374], [-7.683, 17.545, 27.374], [-8.475, 20.714, 27.374], [-1.345, 15.96, 27.374]]}, "structure_relaxed_by_DFT": {"cell_angstrom": [[3.961, 7.922, 0.0], [-7.922, 7.922, 0.0], [0.0, 0.0, 32.874]], "elements": ["Sr", "Sr", "Sr", "Sr", "Sr", "Sr", "O", "O", "O", "O", "O", "O", "Mo", "Mo", "Mo", "Mo", "Mo", "Mo", "O", "O", "O", "O", "O", "O", "O", "O", "O", "O", "O", "O", "Sr", "Sr", "Sr", "Sr", "Sr", "Sr", "O", "O", "O", "O", "O", "O", "Mo", "Mo", "Mo", "Mo", "Mo", "Mo", "O", "O", "O", "O", "O", "O", "O", "O", "O", "O", "O", "O", "Sr", "Sr", "Sr", "Sr", "Sr", "Sr", "O", "O", "O", "O", "O", "O", "Mo", "Mo", "Mo", "Mo", "Mo", "Mo", "O", "O", "O", "O", "O", "O", "O", "O", "O", "O", "O", "O", "Sn", "Sn", "Sn", "Sn", "Sn", "Sn", "Sn", "Sn", "Sn", "Sn", "Sn", "Sn", "Sn", "Sn", "Sn", "Sn", "Sn", "Sn", "Sn", "Sn", "Sn", "Sn", "Sn", "Sn", "Sn", "Sn", "Sn", "Sn", "Sn", "Sn", "Sn", "Sn", "Sn", "Sn", "Sn", "Sn", "Sn", "Sn", "Sn", "Sn"], "positions_angstrom": [[-2.013, 2.011, 15.395], [-2.001, 5.938, 15.377], [-1.927, 9.851, 15.368], [-5.966, 5.988, 15.363], [-5.96, 9.945, 15.383], [2.034, 5.911, 15.387], [0.043, 11.855, 15.304], [-3.946, 7.893, 15.304], [-4.02, 11.927, 15.306], [4.001, 7.887, 15.306], [0.016, 3.934, 15.305], [-0.046, 7.976, 15.308], [-0.002, 11.884, 13.396], [-3.962, 7.924, 13.398], [-3.956, 11.879, 13.4], [3.959, 7.928, 13.397], [-0.001, 3.963, 13.396], [0.007, 7.916, 13.399], [-1.98, 3.967, 13.345], [-1.979, 7.917, 13.335], [-1.98, 11.88, 13.385], [-5.94, 7.929, 13.345], [1.98, 3.957, 13.331], [1.982, 7.92, 13.38], [0.003, 9.901, 13.331], [-3.967, 5.94, 13.354], [-3.956, 9.902, 13.378], [-3.957, 13.864, 13.331], [-0.006, 1.981, 13.357], [0.005, 5.941, 13.38], [-1.982, 1.982, 11.398], [-1.982, 5.943, 11.396], [-1.978, 9.899, 11.395], [-5.943, 5.944, 11.395], [-5.941, 9.904, 11.397], [1.984, 5.938, 11.398], [-3.971, 3.967, 11.387], [-3.963, 7.928, 11.388], [-3.947, 11.871, 11.389], [-0.008, 0.008, 11.387], [-0.004, 3.967, 11.387], [0.012, 7.908, 11.388], [-3.961, 3.961, 9.437], [-3.961, 7.922, 9.437], [-3.961, 11.883, 9.437], [0.0, 0.0, 9.437], [0.0, 3.961, 9.437], [0.0, 7.922, 9.437], [-1.98, 3.961, 9.437], [-1.98, 7.922, 9.437], [-1.98, 11.883, 9.437], [-5.941, 7.922, 9.437], [1.98, 3.961, 9.437], [1.98, 7.922, 9.437], [0.0, 9.902, 9.437], [-3.961, 5.941, 9.437], [-3.961, 9.902, 9.437], [-3.961, 13.863, 9.437], [0.0, 1.98, 9.437], [0.0, 5.941, 9.437], [-1.98, 1.98, 7.331], [-1.98, 5.941, 7.331], [-1.98, 9.902, 7.331], [-5.941, 5.941, 7.331], [-5.941, 9.902, 7.331], [1.981, 5.941, 7.331], [-3.96, 3.96, 7.475], [-3.96, 7.921, 7.475], [-3.96, 11.882, 7.475], [-7.921, 7.921, 7.475], [0.001, 3.96, 7.475], [0.001, 7.921, 7.475], [-3.96, 3.961, 5.55], [-3.96, 7.922, 5.55], [-3.96, 11.883, 5.55], [-7.921, 7.922, 5.55], [0.0, 3.961, 5.55], [0.0, 7.922, 5.55], [-1.98, 3.96, 5.5], [-1.98, 7.921, 5.5], [-1.98, 11.882, 5.5], [-5.941, 7.921, 5.5], [-5.941, 11.882, 5.5], [1.981, 7.921, 5.5], [0.0, 9.902, 5.501], [-3.961, 5.941, 5.501], [-3.961, 9.902, 5.501], [-3.961, 13.863, 5.501], [0.0, 1.98, 5.501], [0.0, 5.941, 5.501], [-2.285, 19.763, 18.465], [-7.064, 15.04, 18.481], [-7.883, 18.154, 18.471], [-8.524, 21.286, 18.5], [-1.448, 16.455, 18.514], [-3.784, 13.784, 18.478], [-4.521, 16.912, 18.474], [-5.376, 20.065, 18.456], [-6.174, 23.386, 18.497], [-7.064, 26.516, 18.517], [-3.074, 11.074, 21.4], [-3.869, 14.229, 21.365], [-4.66, 17.404, 21.365], [-5.45, 20.566, 21.35], [-6.24, 23.752, 21.383], [-2.201, 19.286, 21.355], [-2.99, 22.451, 21.37], [-7.744, 17.704, 21.359], [-8.532, 20.867, 21.386], [-1.411, 16.101, 21.397], [-2.34, 19.928, 24.332], [-7.093, 15.175, 24.332], [-7.885, 18.344, 24.332], [-8.677, 21.513, 24.332], [-1.547, 16.76, 24.332], [-3.726, 13.591, 24.332], [-4.518, 16.76, 24.332], [-5.31, 19.928, 24.332], [-6.102, 23.097, 24.332], [-6.895, 26.266, 24.332], [-3.132, 11.214, 27.266], [-3.924, 14.383, 27.266], [-4.716, 17.552, 27.266], [-5.508, 20.72, 27.266], [-6.3, 23.889, 27.266], [-2.141, 19.136, 27.266], [-2.934, 22.305, 27.266], [-7.687, 17.552, 27.266], [-8.479, 20.721, 27.266], [-1.349, 15.968, 27.266]]}, "run_times": ["search of a film's placings with PET-MAD (130 atoms): 132 s on 16 vCPUs (AMD EPYC).", "r²SCAN+rVV10 relaxation of a slab, 5 runs (40 to 130 atoms): 58 to 503 s each on 16 vCPUs (AMD EPYC, Intel Xeon).", "r²SCAN+rVV10 relaxation of a joined cell (130 atoms): 442 s on 16 vCPUs (AMD EPYC).", "r²SCAN+rVV10 relaxation of a bare slab, 2 runs (90 atoms): 313 to 706 s each on 16 vCPUs (AMD EPYC, Intel Xeon).", "r²SCAN+rVV10 relaxation of a bare film in the DFT code, 2 runs (40 atoms): 88 to 211 s each on 16 vCPUs (AMD EPYC, Intel Xeon)."]}